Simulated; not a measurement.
{"step": "Ir(CH2CHCH2)2(CH2CHCH)* → Ir(CH2CHCH2)2* + CH2CHCH*", "face": "IrSi(011)", "about": "Part of a network of reactions for the thermal atomic layer deposition of IrSi on itself. The slab was cut from the crystal at rev-vdW-DF2's lattice (a = 5.556, b = 3.295, c = 6.265 Å), and is 7.4 Å thick, with its lowest 50% of atoms held and Si outermost. In rev-vdW-DF2 it had the lowest surface energy, by only 1 to 3%, of 38 endings of 9 low-index faces that aren't polar, each in its smallest cell, at chemical potentials midway between those of the film's equilibria with its two neighbouring solids. In rev-vdW-DF2's tests of this slab with Cl, CO and an adatom, a finer k-mesh than the energies' moved an energy of adsorption by up to 0.03 eV (1.6%), and more held layers by 0.07 eV (4.1%), where the percentages are of those energies' mean size.", "method": "Plane-wave PAW DFT in our DFT code. rev-vdW-DF2 made the structures and vibrations, from starts that learned potentials proposed, and r²SCAN+rVV10, optB88-vdW and RPBE are single points on those structures. optB88-vdW is close kin to rev-vdW-DF2, so their agreement shows little, and RPBE has no dispersion, so it binds large fragments too weakly. A star marks what is adsorbed. Each fragment is alone in its cell on a clean face, where a film that grows is crowded and rough. Energies are electronic, with no zero-point energy unless they say so. The slab is Ir48Si48, with its lowest 48 atoms held, in a cell of 1.57 nm² by 25 Å, with a dipole correction. Its k-mesh is 2×2 shifted for structures and 2×2 shifted for energies, which are extrapolated from a Gaussian smearing of 0.2 eV. Each energy had a search for lower electronic states. rev-vdW-DF2's also tested for a magnet, and the other methods have spin only where it found one. Wavenumbers are with the slab held still, so by the reduced mass the stretch of a bond to one of its atoms is too low, by up to about half where that atom is much the lighter. Reactants and products are each at their lowest found, and apart, from runs that aren't among those timed here. Atoms count as bonded within 1.22 times the sum of their covalent radii plus 0.1 Å, and hollows of different stacking aren't told apart.", "search": "The learned potential PET-MAD began 32 scans, and refined the lowest, which it also tried at 24 other places. Another learned potential climbed from 32 copies of the lowest tops. DFT tried 2 of the lowest paths, and a lower one may exist. Moves between sites and conformers are taken to be faster than the step. One calculator jumped between all these structures, which is the likely cause of any warning on its trajectory's energy.", "known_errors": ["Against 15 barriers of small molecules on Ru, Rh, Ir and NiAl, derived from measurements (three are those of functionals that match molecular beams, one of them RPBE), the mean absolute error was 0.41 eV (46% of the mean size) in rev-vdW-DF2, 0.50 (55%) in r²SCAN+rVV10, 0.35 (39%) in optB88-vdW and 0.16 (18%) in RPBE. On average rev-vdW-DF2 put the 7 from the gas 0.56 eV (77%) too low, the 5 splittings on the surface 0.29 eV (31%) too low and the 3 recombinations 0.28 eV (22%) too high. In rev-vdW-DF2, 29 differences between them of over 0.2 eV (0.87 on average) were 58% off, and 86% had the right sign. So rev-vdW-DF2 missed our pass mark (0.2 eV and 25%, with differences under 50% off and 85% right in sign). RPBE met it. Trends between faces are barely tested. No measured case had a halogen, a precursor or a large ligand, or was on Mo or a silicide.", "In all 26 whole reactions that were checked against tabulated enthalpies (of metal halides, carbonyls and RuO₄), all four methods put the way from the gaseous precursor to the film too far uphill, by a mean 1.6 to 1.9 eV a molecule (47% to 57% of the mean size). Their spread doesn't show this error, and how it's shared among the steps is unknown.", "A random 162 steps were searched again on PET-MAD alone, about three times as hard and from another seed. In rev-vdW-DF2 its top was over 0.1 eV lower (about 14% of a typical barrier) in 24, and that much higher in 11. Only 10 of the lower ones were converged saddles that lead to the products, and those were at most 0.5 eV lower.", "As a test of the program alone, VASP made r²SCAN+rVV10 single points on the same structures for 1099 steps of smaller fragments without spin. Its barriers differed from our DFT code's by a mean 0.004 eV (0.6% of their mean size), and by at most 0.03."], "outcome": "The top is a saddle that was converged on DFT's forces, with a negative curvature along its mode. DFT relaxations from its two sides gave the structures before and after it. Those could stop at 0.05 eV/Å, so either may be a shelf and no true minimum.", "top_above_the_reactants_eV": {"rev-vdW-DF2": 0.85, "r²SCAN+rVV10": 0.82, "optB88-vdW": 0.99, "RPBE": 1.08, "range": "0.26 eV, 28% of their mean size (0.17 eV without RPBE)"}, "reaction_energy_eV": {"rev-vdW-DF2": -0.68, "r²SCAN+rVV10": -0.76, "optB88-vdW": -0.62, "RPBE": -0.68, "range": "0.14 eV, 20% of their mean size (0.14 eV without RPBE)", "signs": "agree"}, "rates": {"about": "By transition-state theory, at kT/h over the highest in free energy of the top and the two sides, with no tunnelling, diffusion or count of equivalent paths. Where two fragments meet, a constant is per site, and is to be multiplied by both coverages. The adsorbate's atoms vibrate harmonically on a rigid slab, with imaginary modes and those under 50 cm⁻¹ raised to that, which understates the entropy of what is loosely bound.", "°C": [200, 300, 400], "forward": {"rev-vdW-DF2_zero_point_change_to_the_top_eV": -0.04, "rev-vdW-DF2_prefactor_over_the_top_at_300_°C_per_s": "3.3e+11", "log10_rate_constant_per_s": {"rev-vdW-DF2": [2.9, 4.4, 5.4], "r²SCAN+rVV10": [3.2, 4.7, 5.6], "optB88-vdW": [1.4, 3.1, 4.3], "RPBE": [0.5, 2.4, 3.7], "range": [2.7, 2.3, 1.9], "range_without_RPBE": [1.8, 1.6, 1.3]}}, "backward": {"rev-vdW-DF2_zero_point_change_to_the_top_eV": -0.1, "rev-vdW-DF2_prefactor_over_the_top_at_300_°C_per_s": "1.9e+12", "log10_rate_constant_per_s": {"rev-vdW-DF2": [-3.0, -0.3, 1.6], "r²SCAN+rVV10": [-3.5, -0.7, 1.2], "optB88-vdW": [-3.8, -1.0, 1.0], "RPBE": [-5.4, -2.3, -0.1], "range": [2.4, 2.0, 1.7], "range_without_RPBE": [0.8, 0.7, 0.6]}}}, "in_rev-vdW-DF2": {"apart": {"Ir(CH2CHCH2)2(CH2CHCH)*": "Ir to 4 Ir and 2 Si; C to 1 Si (×4); C to 1 Ir", "Ir(CH2CHCH2)2*": "Ir to 4 Ir and 2 Si; C to 1 Si; C to 1 Ir", "CH2CHCH*": "C to 1 Ir and 1 Si; C to 1 Ir; C to 1 Si"}, "along_the_path": {"before": {"eV_against_the_top_on_the_structures_mesh": -0.65, "parting_Ir1–C20_Å": 2.1, "bonded": "Ir to 2 Ir and 1 Si; C to 1 Si (×3); C to 1 Ir; C to 1 Ir and 1 Si"}, "top": {"eV_against_the_top_on_the_structures_mesh": 0.0, "parting_Ir1–C20_Å": 2.73, "bonded": "Ir to 2 Ir and 1 Si; C to 1 Si (×3); C to 1 Ir; C to 1 Ir and 1 Si"}, "after": {"eV_against_the_top_on_the_structures_mesh": -0.26, "parting_Ir1–C20_Å": 3.56, "bonded": "Ir to 2 Ir and 1 Si; C to 1 Si (×3); C to 1 Ir; C to 1 Ir and 1 Si"}}, "at_the_top": {"bonds_to_the_slab_Å": {"Ir1–Si(s)": [2.38], "Ir1–Ir(s)": [2.59, 2.85], "C2–Si(s)": [1.92], "C7–Ir(s)": [2.19], "C10–Si(s)": [1.92], "C18–Si(s)": [1.94], "C18–Ir(s)": [2.13], "C22–Si(s)": [1.92]}, "own_bonds_Å": {"Ir1–C5": 2.16, "C2–C5": 1.53, "C5–C7": 1.5, "Ir1–C13": 2.18, "C10–C13": 1.51, "Ir1–C15": 2.12, "C13–C15": 1.43, "C18–C20": 1.44, "C20–C22": 1.49}, "bader_charge_e": -2.69, "bader_charges_e": {"Ir1": -0.01, "C2": -0.65, "C5": -0.08, "C7": -0.11, "C10": -0.61, "C13": -0.06, "C15": -0.11, "C18": -0.68, "C20": -0.03, "C22": -0.6}, "work_function_eV": {"clean": 4.95, "with_it": 4.39}, "d_band_centre_of_the_bonded_atoms_when_clean_eV": -2.13, "largest_move_of_a_slab_atom_Å": 0.35, "wavenumbers_cm-1": "190i 75 96 126 145 156 182 210 223 249 268 286 330 384 395 404 432 478 481 498 541 587 610 617 652 658 694 702 739 771 806 841 863 896 933 943 947 1012 1018 1023 1027 1060 1063 1106 1110 1142 1160 1163 1176 1195 1223 1301 1347 1351 1363 1375 1383 1445 2792 2855 2862 2892 2903 2958 2983 2986 2990 2995 3000 3008 3037 3067", "structure_Å": "Ir1 0.00 0.00 1.36; C2 2.43 -1.66 1.98; H3 2.92 -2.44 2.60; H4 2.83 -0.69 2.31; C5 0.91 -1.80 2.14; H6 0.61 -1.84 3.21; C7 0.48 -3.06 1.46; H8 1.06 -3.90 1.91; H9 -0.58 -3.31 1.56; C10 1.03 2.96 2.00; H11 0.92 3.84 2.64; H12 2.09 2.63 2.06; C13 0.10 1.87 2.48; H14 -0.93 2.21 2.61; C15 0.51 0.75 3.27; H16 1.58 0.64 3.51; H17 -0.16 0.37 4.05; C18 -3.21 0.45 1.20; H19 -3.69 1.35 1.61; C20 -2.58 -0.44 2.14; H21 -2.39 -0.05 3.14; C22 -2.78 -1.92 2.03; H23 -3.79 -2.13 2.46; H24 -2.06 -2.51 2.60; Ir(s) -1.10 -1.19 -0.99; Ir(s) 0.62 1.20 -0.86; Si(s) -1.73 1.00 0.07; Si(s) 2.94 -1.98 0.17; Ir(s) 0.87 -3.25 -0.69; Si(s) 0.78 3.48 0.17; Ir(s) -3.80 -0.25 -0.72; Si(s) -2.97 -2.38 0.17"}}, "run_times": ["a search for a fragment's poses with the learned potential PET-MAD (120 atoms): 1,538 s on 16 vCPUs (Intel Xeon).", "a search for a step's saddles with the learned potential PET-MAD (120 atoms): 1,576 s on 16 vCPUs (Intel Xeon).", "rev-vdW-DF2 search for a saddle and its ends in our DFT code, with the learned potential PET-MAD choosing the steps, 2 runs (120 atoms): 626 to 1,113 s each on 16 vCPUs (AMD EPYC, Intel Xeon).", "rev-vdW-DF2 relaxation of a slab in our DFT code (96 atoms): 55 s on 16 vCPUs (AMD EPYC).", "rev-vdW-DF2 single point on a slab in our DFT code, with a search for lower electronic states, 3 runs (96 to 120 atoms): 29 to 473 s each on 16 vCPUs (AMD EPYC, Intel Xeon).", "r²SCAN+rVV10 single point on a slab in our DFT code, with a search for lower electronic states, 2 runs (96 to 120 atoms): 116 to 197 s each on 16 vCPUs (AMD EPYC).", "optB88-vdW single point on a slab in our DFT code, with a search for lower electronic states, 2 runs (96 to 120 atoms): 31 to 60 s each on 16 vCPUs (AMD EPYC).", "RPBE single point on a slab in our DFT code, with a search for lower electronic states, 2 runs (96 to 120 atoms): 21 to 31 s each on 16 vCPUs (AMD EPYC).", "searches for saddles and their ends with a learned potential, and not DFT (120 atoms): 11 s on one shared H100.", "rev-vdW-DF2 force constants of an adsorbate by finite differences in our DFT code, 4 runs (120 atoms): 673 to 1,284 s each on 16 vCPUs (AMD EPYC)."]}